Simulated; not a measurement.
{"title": "Selective deposition: Ru(tmm)(CO)₃ [tricarbonyl(trimethylenemethane)ruthenium] on a layer of the inhibitor Si(nPr)(OMe)₃ [trimethoxy(propyl)silane] on TiN(111), with a full layer of O in the places of the next N, and H on one O in three", "layer": {"each_molecule_binds_by": "Si(nPr)(OMe)₃ + H* → SiC₅H₁₃O₂* + CH₄O", "molecules_in_the_full_cell": 3, "molecules_per_nm2": 1.8, "note": "The layer is taken as given here, whether or not it would form and last at a process's temperature."}, "notation": "A star marks what is bound to the surface, and an inhibitor's group is written as its formula in square brackets.", "series": [{"series": "Selective deposition: Ru(tmm)(CO)₃ [tricarbonyl(trimethylenemethane)ruthenium] on a layer of Si(nPr)(OMe)₃ [trimethoxy(propyl)silane] on each surface", "what_changes": "the surface"}, {"series": "Selective deposition: each precursor on a layer of Si(nPr)(OMe)₃ [trimethoxy(propyl)silane] on TiN(111), with a full layer of O in the places of the next N, and H on one O in three", "what_changes": "the precursor"}, {"series": "Selective deposition: Ru(tmm)(CO)₃ [tricarbonyl(trimethylenemethane)ruthenium] on a layer of each inhibitor on TiN(111), with a full layer of O in the places of the next N, and H on one O in three", "what_changes": "the inhibitor"}], "method": {"slab": "The slab was cut from the bulk crystal, with 7 atomic layers, of which 4 are Ti. The lowest 3 are held at the bulk's places. A held layer of O covers its back. Its pattern was then repeated in a wider cell. Learned potentials proposed the layer's packing. For this record DFT relaxed all but the 84 held atoms of the slab's 256 (Ti₈₄Si₃C₁₅H₄₃N₆₃O₄₈), in a periodic cell of 13.69 by 13.69 Å at 120° (1.62 nm²) that is 30 Å high. Those atoms and that height are the full layer's.", "dft": "Plane-wave PAW DFT, with a cutoff of 540 eV (around which the plane waves fade out), a 2×2 mesh of k-points shifted from Γ by 0.5 and 0.5 of a step, Gaussian smearing of 0.2 eV and a dipole correction. Each gas is one molecule in a box, at the same cutoff. Structures were converged on r²SCAN+rVV10's own forces, to 0.05 eV/Å, or at worst 0.1, unless a doubt says otherwise, by our optimiser, in which a learned potential only chooses the next point. Each energy is then a single point with a search for lower electronic states, magnetic ones included. The values in optB88-vdW and rev-vdW-DF2 are such single points on r²SCAN+rVV10's structures, and not those methods' own minima or saddles.", "search": "The structures were proposed by the potential PET-MAD (PET-MAD-S 1.6, learned from r²SCAN without spin), with D3(BJ) added. For binding, the whole precursor was dropped on the layer from up to 40 starts, and the lowest were briefly annealed with the layer. A reaction's own start counts as bound too, unless the potential's way in to it has a hump that would hinder it. A lower start behind such a hump is noted, or listed as a reaction if it binds by over 1.8 eV. Each search's energies count from the lowest, in DFT, of a few forms of the layer alone, among them any lower one that it had itself made. These reactions were searched, unless a note says otherwise: the sort that is fastest on the clean face and up to two others, at the roomiest places that the layer leaves, and the likeliest of a few sorts of attack on the inhibitor. For each, the precursor was lowered into the layer from up to 40 starts, held with its bonds half made, and annealed. The lowest structures were climbed to saddles, or scanned along those bonds. Where the top was low, the precursor was also drawn back out by stages, to look for a higher point on its way in. DFT then converged the best path's top and its products, but didn't follow the path between them. A saddle has a negative curvature in DFT along the reacting bonds, and may have soft unstable motions besides. Where none was reached, the top is a structure that springs held, without the springs' energy, which can lie above or below the true saddle. Where the way in has a top too, the values are for the one whose free energy at 500 K is estimated to be higher, and each rate takes whichever is higher by its own method and temperature. A second learned potential also annealed some of the best structures, and its structure is used where DFT found that clearly lower. A lower pose or path, or another reaction altogether, may exist.", "warnings": "The optimiser's points go through the program's interface for dynamics, which can warn of a trajectory's energy whenever the search jumps to an unrelated structure. A real change of electronic state at a given structure shows against its single point, and is then listed as a doubt.", "states": "All of these are r²SCAN+rVV10's, unless a key names another method. An atom's number is its place in the cell, and a bonded neighbour is any atom within about 1.3 times the sum of the covalent radii, which at a saddle can be a mere contact. Energies count from the surface before the step, with any arriving gas far away. The dipole is the whole cell's, and is positive where its positive end is on top. The room above a site is the mean distance to the inhibitors' nearest heavy atom from points 1.5, 3 and 4.5 Å above it, each counted up to 6 Å. Positions are those of the precursor and the atoms that hold it, with the vacuum along +z.", "rates": "Rates are by transition-state theory, from each named method's energies on r²SCAN+rVV10's structures, with a value for each temperature. The spread is the range of the methods' logarithms. rev-vdW-DF2 and optB88-vdW are close kin, so their agreement shows little. Gases are ideal, with their translation, rigid rotation, symmetry number and spin. Estimated vibrations come from a rule of ours, which turns a gas's rigid motions into soft vibrations and is fitted to calculated ones, so their prefactors are only typical ones. On 919 calculated states, most of them outside that fit, it misses the free energy's thermal part by 12% on average (about 13-fold in a rate at 280 °C), and by far more with bulky ligands, so it's shifted to match a like calculated state where there is one. For a bulky precursor that is bonded or reacting on an insulator's layer, that shift instead comes from fits of ours to how tightly its structure is held, made on about 4,000 calculated states. With each face left out in turn, they miss those states' thermal part by 5% on average (about threefold in a rate at 250 °C). They're less sure in the most crowded states, and at a top that is no saddle. On a conductor's layer the same fits are used, and are less sure, since they were made on insulators. They're corrected there by half of their mean miss on the clean face, for that precursor or else for others. Every site is taken to cover 0.2 nm², to match the calculated one, to ignore its neighbours and to trap each molecule that strikes it while it's empty. Desorption follows from that by detailed balance. “At once” marks a constant over kT/h, about 10¹³ s⁻¹, where this theory fails and no spread is given. A reaction's rate is how fast an unreacted site is converted for good, if that were its only reaction. A product can fall back until its by-product leaves, or until a further step uses it up, which is assumed to take a second. Only the time that a site spends unreacted is counted, so a rate can exceed that step's. The rate includes the wait for a molecule, so it can't exceed the collisions, and methods that all reach that limit may still differ on the barrier. Tunnelling, other conformers and a weakly bound molecule's free gliding are left out, so the spread isn't the whole error. These are single steps on an ideal face, and not rates of growth."}, "known_errors": ["This method's transition states missed our check against measurements: r²SCAN+rVV10 put 18 of 19, mostly of small molecules on silicon and metals, lower against the gas than experiments do, and was off by 0.38 eV on average (76% of their mean size, or 3.7 decades in a rate at 250 °C), and rev-vdW-DF2 by 0.30 eV (59%). A second check judged r²SCAN+rVV10's mean errors by pass marks that we fixed beforehand. Its measurements are mostly of small molecules, and its desorptions mostly of weakly bound ones, near 200 K. The 55 free-energy barriers to desorption from metals were 22% off, mostly too high, which passes, but is no better than guessing one value for all (rev-vdW-DF2 was 30% off, mostly too low, and misses). Without Au and Ag r²SCAN+rVV10's error is 32%, which would miss. The 31 on bare oxides and graphite were 18% off, which passes (rev-vdW-DF2 was 29% off, and misses). The 20 prefactors of desorption were 1.5 decades off, mostly too high, which only just passes, but is no better than guessing one value for all. The 16 free-energy barriers to a first reaction on metals were 26% off, mostly too low, which misses (rev-vdW-DF2 was 26% off, mostly too low, and misses). The 14 free-energy barriers to a layer's decomposition on metals were 51% off, mostly too high, which misses, and is no better than guessing one value for all (rev-vdW-DF2 was 50% off, and misses). The worst was four times too high, in a perfect layer that left its fragments no free site, and 3 more layers gave no value. The 10 chances that a precursor reacts at a collision were 4.2 decades off, too high in 8, which misses, and is no better than guessing one value for all (rev-vdW-DF2 was 4.0 decades off, too high in 8, and misses). About half of those references are our estimates from the dose that saturates a face, whereas the calculation is for its best site. The 12 chances that H₂ or CH₄ reacts at a collision with a metal were 1.6 decades off, too high in 12, which passes (rev-vdW-DF2 was 1.0 decades off, too high in 10, and passes). The 43 full layers' densities were 27% off, which misses. On metals the outcome was right for 42 of 43 molecules that react on heating, and 18 of 27 that leave whole, which misses. Another 5 of its slowest cases hadn't ended. No rate was checked for a precursor of Mo, Ru or Hf, on a native oxide, or for any precursor on a layer.", "The layer is one packing in a small periodic cell, on an ideal slab, and a missing molecule repeats in every cell. A real layer has a range of gaps, and boundaries and dirt, and can spread aside to make room. A co-reactant can also change it, as by hydrolysing a silane's remaining ligands. So these numbers don't say whether a real film grows. No barrier in a layer has been checked against a measurement.", "Forty cases on layers were searched again, from another seed and with twice the effort. In r²SCAN+rVV10, 76 bound states moved by 0.06 eV on average (5% of the binding), and three were lower by 0.2 to 0.9 eV. 126 reactions' tops moved by 0.15 eV (13% of their mean distance from the gas's level): 12 were lower by 0.2 to 1.3 eV, and 14 higher by 0.2 to 1.0. So the fastest rate at 250 °C moved over a hundredfold on 17 of 75 faces. Both searches share their potentials and their rules for sites, and can miss the same path.", "Outside the rates, energies are electronic ones, extrapolated to no smearing, with no zero-point, thermal or entropy terms and no spin–orbit coupling. They hold for this slab and coverage, and the slab's size wasn't varied for this case.", "These are calculated steps on ideal slabs, and no forecast of whether or where a film grows, even where the methods agree. A rule that we built on such steps called 22 of 50 published cases of selective deposition rightly (44%), where always saying “no selectivity” gets 25.", "Our oxidised TiN ends in a closed, ordered layer, in which each O is bonded to three Ti, with no terminal OH or open Ti. In r²SCAN+rVV10 at 250 °C, eight inhibitors reacted 3 to 26 decades more slowly on it than on our amorphous TiO₂, so a real, disordered oxide on TiN may be far more reactive."], "doubts": ["The full, ordered layer is an idealised ending."], "on_the_full_layer": {"the_layer_alone": {"room_above_the_roomiest_site_Å": 3.9, "work_function_eV": 3.04, "dipole_e_Å": 2.58}, "binding": {"value": {"quantity": "adsorption energy of the whole precursor, which is negative where it binds", "eV": {"r²SCAN+rVV10": -0.64, "optB88-vdW": -0.78, "rev-vdW-DF2": -0.5}, "agreement": "The slab's 3 methods with dispersion agree on the sign, and span 0.28 eV, or 44% of r²SCAN+rVV10's value."}, "held_by": "no bond or hydrogen bond, going by distances", "shortest_distances_Å": {"its C to an inhibitor's H": 2.65}, "height_of_its_Ru_above_the_undisturbed_layer's_highest_heavy_atom_Å": 0.6, "bader_charge_of_the_bound_molecule_e": 0.0}, "reactions": [{"sort": "addition of the face's O–H to its tmm ligand and its Ru", "equation": "O–H* + Ru(tmm)(CO)₃ → O–Ru(CO)₃(tmm·H)*"}, {"sort": "loss of its CO to the gas", "equation": "Ru(tmm)(CO)₃ → Ru(tmm)(CO)₂* + CO"}, {"sort": "an attack at a lone pair of the inhibitor's O", "equation": "[C₅H₁₃O₂Si]* + Ru(tmm)(CO)₃ → [C₅H₁₃O₂Si]Ru(tmm)(CO)₂* + CO", "outcome": "DFT converged a saddle, which in the learned potential leads from the whole precursor to the products. On the way in between the inhibitors, the potential found no hump that lay above both its own top of the reaction and a level 1.1 eV under the gas.", "values": [{"quantity": "energy of the saddle, from the layer and the gas apart", "eV": {"r²SCAN+rVV10": 1.49, "optB88-vdW": 1.22, "rev-vdW-DF2": 1.59}, "agreement": "The slab's 3 methods with dispersion agree on the sign, and span 0.37 eV, or 25% of r²SCAN+rVV10's value."}, {"quantity": "barrier, from the bound precursor to the saddle", "eV": {"r²SCAN+rVV10": 2.13, "optB88-vdW": 2.0, "rev-vdW-DF2": 2.09}, "agreement": "The slab's 3 methods with dispersion span 0.13 eV, or 6% of r²SCAN+rVV10's value."}, {"quantity": "reaction energy with all the products on the surface, from the layer and the gas apart", "eV": {"r²SCAN+rVV10": 1.11, "optB88-vdW": 0.86, "rev-vdW-DF2": 1.27}, "agreement": "The slab's 3 methods with dispersion agree on the sign, and span 0.41 eV, or 37% of r²SCAN+rVV10's value."}, {"quantity": "reaction energy with its last product in the gas, from the layer and the gas apart", "eV": {"r²SCAN+rVV10": 1.31, "optB88-vdW": 1.08, "rev-vdW-DF2": 1.41}, "agreement": "The slab's 3 methods with dispersion agree on the sign, and span 0.33 eV, or 25% of r²SCAN+rVV10's value."}], "states": [{"state": "the reaction's top", "energy_eV": 1.49, "lengths_Å": {"Ru257–O232": 2.91, "Ru257–C268": 2.92}, "height_of_its_Ru_above_the_undisturbed_layer's_highest_heavy_atom_Å": -1.0, "bonded_neighbours_Å": {"O232": "C231 1.43, Si215 1.65", "Ru257": "C272 1.87, C270 1.89, C259 2.07, C261 2.13, C260 2.28, C258 2.29", "C268": "O269 1.13"}, "bader_charges_e": {"O232": -1.41, "Ru257": 0.86, "C268": 1.15}, "work_function_eV": 3.59, "dipole_e_Å": 2.1}, {"state": "the products on the surface", "energy_eV": 1.11, "lengths_Å": {"Ru257–O232": 2.37, "Ru257–C268": 5.42}, "height_of_its_Ru_above_the_undisturbed_layer's_highest_heavy_atom_Å": -1.4, "bonded_neighbours_Å": {"O232": "C231 1.44, Si215 1.68, Ru257 2.37", "Ru257": "C272 1.88, C270 1.88, C259 2.07, C261 2.14, C260 2.26, C258 2.27, O232 2.37", "C268": "O269 1.13"}, "bader_charges_e": {"O232": -1.38, "Ru257": 0.89, "C268": 1.21}, "work_function_eV": 3.51, "dipole_e_Å": 2.16}, {"state": "the surface without what leaves", "energy_eV": 1.31, "lengths_Å": {"Ru257–O232": 2.36}, "height_of_its_Ru_above_the_undisturbed_layer's_highest_heavy_atom_Å": -1.3, "bonded_neighbours_Å": {"O232": "C231 1.44, Si215 1.68, Ru257 2.36", "Ru257": "C272 1.88, C270 1.88, C259 2.06, C261 2.14, C258 2.26, C260 2.27, O232 2.36"}, "bader_charges_e": {"O232": -1.38, "Ru257": 0.89}, "work_function_eV": 3.57, "dipole_e_Å": 2.11}], "positions_Å": {"the reaction's top": "Si215 7.81 9.25 17.24; C231 10.20 8.25 18.05; O232 9.35 9.37 17.81; Ru257 10.05 11.72 19.40; C258 11.84 11.55 17.99; C259 12.11 11.90 19.34; C260 11.96 10.91 20.34; C261 11.56 13.19 19.70; H262 11.88 12.33 17.23; H263 12.05 10.54 17.65; H264 12.08 11.18 21.38; H265 12.16 9.87 20.08; H266 11.65 13.53 20.73; H267 11.55 13.97 18.95; C268 9.44 9.35 20.99; O269 9.49 9.24 22.11; C270 8.86 12.81 18.41; O271 8.16 13.61 17.97; C272 9.10 12.15 20.95; O273 8.59 12.55 21.91"}}], "rates": {"celsius": [150, 250, 350], "gas_pressure_Pa": 10, "log10_collisions_with_a_site_per_second": [4.2, 4.2, 4.1], "the_whole_molecule": {"vibrations": "estimated", "entropy_of_adsorption_J_per_mol_K_at_250_C_and_1_bar": -184, "desorption": {"log10_prefactor_per_second_at_250_C": 17.6, "arrhenius_activation_energy_eV_at_250_C": {"r²SCAN+rVV10": 0.53, "optB88-vdW": 0.67}, "log10_rate_constant_per_second": {"r²SCAN+rVV10": [11.2, 12.4, "at once"], "rev-vdW-DF2": ["at once", "at once", "at once"], "optB88-vdW": [9.6, 11.1, 12.1]}}, "log10_share_of_sites_taken_if_it_did_not_react": {"r²SCAN+rVV10": [-7.0, -8.3, -9.1], "rev-vdW-DF2": [-8.7, -9.7, -10.3], "optB88-vdW": [-5.4, -7.0, -8.0], "spread": [3.3, 2.7, 2.3]}}, "reactions": [{"equation": "O–H* + Ru(tmm)(CO)₃ → O–Ru(CO)₃(tmm·H)*"}, {"equation": "Ru(tmm)(CO)₃ → Ru(tmm)(CO)₂* + CO"}, {"equation": "[C₅H₁₃O₂Si]* + Ru(tmm)(CO)₃ → [C₅H₁₃O₂Si]Ru(tmm)(CO)₂* + CO, where the inhibitor's group is in square brackets", "vibrations": "estimated", "over_its_transition_state_from_the_bound_molecule": {"log10_prefactor_per_second_at_250_C": 13.1, "arrhenius_activation_energy_eV_at_250_C": {"r²SCAN+rVV10": 2.09, "rev-vdW-DF2": 2.06, "optB88-vdW": 1.96}, "log10_rate_constant_per_second": {"r²SCAN+rVV10": [-11.8, -7.1, -3.8], "rev-vdW-DF2": [-11.4, -6.7, -3.5], "optB88-vdW": [-10.3, -5.8, -2.8], "spread": [1.5, 1.3, 1.0]}}, "log10_reverse_rate_constant_per_second": {"r²SCAN+rVV10": [8.0, 8.9, 9.4], "rev-vdW-DF2": [8.7, 9.4, 9.9], "optB88-vdW": [8.2, 9.0, 9.6], "spread": [0.7, 0.5, 0.5]}, "desorption_of_its_by_product": "at once", "log10_chance_that_a_colliding_molecule_reacts_before_it_leaves": {"r²SCAN+rVV10": [-23.0, -19.5, -17.1], "rev-vdW-DF2": [-24.3, -20.6, -17.9], "optB88-vdW": [-19.9, -16.9, -14.9], "spread": [4.4, 3.7, 3.0]}, "log10_rate_per_site_per_second_if_it_were_the_only_reaction": {"r²SCAN+rVV10": [-18.8, -15.3, -12.9], "rev-vdW-DF2": [-20.1, -16.4, -13.8], "optB88-vdW": [-15.6, -12.8, -10.8], "spread": [4.5, 3.6, 3.0]}}]}}, "on_the_layer_with_one_molecule_missing": {"the_layer_alone": {"room_above_the_roomiest_site_Å": 4.3, "work_function_eV": 2.99, "dipole_e_Å": 2.63}, "binding": {"value": {"quantity": "adsorption energy of the whole precursor, which is negative where it binds", "eV": {"r²SCAN+rVV10": -0.83, "optB88-vdW": -0.99, "rev-vdW-DF2": -0.68}, "agreement": "The slab's 3 methods with dispersion agree on the sign, and span 0.31 eV, or 37% of r²SCAN+rVV10's value."}, "held_by": "no bond or hydrogen bond, going by distances", "shortest_distances_Å": {"its C to the face's H": 2.22}, "height_of_its_Ru_above_the_undisturbed_layer's_highest_heavy_atom_Å": 0.2, "bader_charge_of_the_bound_molecule_e": 0.01}, "reactions": [{"sort": "addition of the face's O–H to its tmm ligand and its Ru", "equation": "O–H* + Ru(tmm)(CO)₃ → O–Ru(CO)₃(tmm·H)*"}, {"sort": "loss of its CO to the gas", "equation": "Ru(tmm)(CO)₃ → Ru(tmm)(CO)₂* + CO"}, {"sort": "an attack at a lone pair of the inhibitor's O", "equation": "[C₅H₁₃O₂Si]* + Ru(tmm)(CO)₃ → [C₅H₁₃O₂Si]Ru(tmm)(CO)₂* + CO", "outcome": "DFT converged a saddle, which in the learned potential leads from the whole precursor to the products. On the way in between the inhibitors, the potential found no hump that lay above both its own top of the reaction and a level 1.1 eV under the gas.", "values": [{"quantity": "energy of the saddle, from the layer and the gas apart", "eV": {"r²SCAN+rVV10": 1.08, "optB88-vdW": 0.82, "rev-vdW-DF2": 1.21}, "agreement": "The slab's 3 methods with dispersion agree on the sign, and span 0.39 eV, or 36% of r²SCAN+rVV10's value."}, {"quantity": "barrier, from the bound precursor to the saddle", "eV": {"r²SCAN+rVV10": 1.9, "optB88-vdW": 1.81, "rev-vdW-DF2": 1.89}, "agreement": "The slab's 3 methods with dispersion span 0.09 eV, or 5% of r²SCAN+rVV10's value."}, {"quantity": "reaction energy with all the products on the surface, from the layer and the gas apart", "eV": {"r²SCAN+rVV10": 0.78, "optB88-vdW": 0.55, "rev-vdW-DF2": 0.94}, "agreement": "The slab's 3 methods with dispersion agree on the sign, and span 0.39 eV, or 50% of r²SCAN+rVV10's value."}, {"quantity": "reaction energy with its last product in the gas, from the layer and the gas apart", "eV": {"r²SCAN+rVV10": 1.11, "optB88-vdW": 0.9, "rev-vdW-DF2": 1.19}, "agreement": "The slab's 3 methods with dispersion agree on the sign, and span 0.29 eV, or 26% of r²SCAN+rVV10's value."}], "states": [{"state": "the reaction's top", "energy_eV": 1.08, "lengths_Å": {"Ru237–O228": 2.83, "Ru237–C248": 2.87}, "height_of_its_Ru_above_the_undisturbed_layer's_highest_heavy_atom_Å": 0.5, "bonded_neighbours_Å": {"O228": "C227 1.45, Si216 1.67", "Ru237": "C252 1.88, C250 1.89, C239 2.07, C241 2.13, C240 2.25, C238 2.27", "C248": "O249 1.13"}, "bader_charges_e": {"O228": -1.39, "Ru237": 0.86, "C248": 1.15}, "work_function_eV": 3.72, "dipole_e_Å": 1.98}, {"state": "the products on the surface", "energy_eV": 0.78, "lengths_Å": {"Ru237–O228": 2.36, "Ru237–C248": 3.94}, "height_of_its_Ru_above_the_undisturbed_layer's_highest_heavy_atom_Å": 0.5, "bonded_neighbours_Å": {"O228": "C227 1.46, Si216 1.68, Ru237 2.36", "Ru237": "C252 1.88, C250 1.88, C239 2.07, C241 2.15, C240 2.26, C238 2.26, O228 2.36", "C248": "O249 1.13"}, "bader_charges_e": {"O228": -1.38, "Ru237": 0.9, "C248": 1.21}, "work_function_eV": 3.92, "dipole_e_Å": 1.8}, {"state": "the surface without what leaves", "energy_eV": 1.11, "lengths_Å": {"Ru237–O228": 2.37}, "height_of_its_Ru_above_the_undisturbed_layer's_highest_heavy_atom_Å": 0.5, "bonded_neighbours_Å": {"O228": "C227 1.46, Si216 1.69, Ru237 2.37", "Ru237": "C250 1.88, C252 1.88, C239 2.07, C241 2.15, C238 2.26, C240 2.26, O228 2.37"}, "bader_charges_e": {"O228": -1.38, "Ru237": 0.89}, "work_function_eV": 3.86, "dipole_e_Å": 1.85}]}], "rates": {"celsius": [150, 250, 350], "gas_pressure_Pa": 10, "log10_collisions_with_a_site_per_second": [4.2, 4.2, 4.1], "the_whole_molecule": {"vibrations": "estimated", "entropy_of_adsorption_J_per_mol_K_at_250_C_and_1_bar": -184, "desorption": {"log10_prefactor_per_second_at_250_C": 17.6, "arrhenius_activation_energy_eV_at_250_C": {"r²SCAN+rVV10": 0.71, "rev-vdW-DF2": 0.57, "optB88-vdW": 0.88}, "log10_rate_constant_per_second": {"r²SCAN+rVV10": [9.0, 10.7, 11.8], "rev-vdW-DF2": [10.8, 12.1, 13.0], "optB88-vdW": [7.1, 9.1, 10.4], "spread": [3.7, 3.0, 2.6]}}, "log10_share_of_sites_taken_if_it_did_not_react": {"r²SCAN+rVV10": [-4.8, -6.5, -7.6], "rev-vdW-DF2": [-6.6, -7.9, -8.8], "optB88-vdW": [-2.8, -4.9, -6.3], "spread": [3.8, 3.0, 2.5]}}, "reactions": [{"equation": "O–H* + Ru(tmm)(CO)₃ → O–Ru(CO)₃(tmm·H)*"}, {"equation": "Ru(tmm)(CO)₃ → Ru(tmm)(CO)₂* + CO"}, {"equation": "[C₅H₁₃O₂Si]* + Ru(tmm)(CO)₃ → [C₅H₁₃O₂Si]Ru(tmm)(CO)₂* + CO, where the inhibitor's group is in square brackets", "vibrations": "estimated", "over_its_transition_state_from_the_bound_molecule": {"log10_prefactor_per_second_at_250_C": 13.1, "log10_rate_constant_per_second": {"r²SCAN+rVV10": [-9.2, -4.9, -2.0], "rev-vdW-DF2": [-9.0, -4.8, -1.9], "optB88-vdW": [-8.0, -4.0, -1.3], "spread": [1.2, 0.9, 0.7]}}, "log10_rate_per_site_per_second_if_it_were_the_only_reaction": {"r²SCAN+rVV10": [-14.0, -11.4, -9.7], "rev-vdW-DF2": [-15.6, -12.7, -10.8], "optB88-vdW": [-10.9, -8.9, -7.6], "spread": [4.7, 3.8, 3.2]}}]}}, "run_times": ["annealing of the layer with the learned potential PET-MAD and D3(BJ), 2 runs (236 to 256 atoms): 519 to 2,122 s each on 16 vCPUs (AMD EPYC).", "search for the precursor's poses on the layer with the learned potential PET-MAD and D3(BJ), 2 runs (253 to 273 atoms): 1,899 to 3,220 s each on 16 vCPUs (AMD EPYC, Intel Xeon).", "search for the precursor's reaction in the layer with the learned potential PET-MAD and D3(BJ), 6 runs (253 to 273 atoms): 6,864 to 11,482 s each on 16 vCPUs (AMD EPYC, Intel Xeon).", "r²SCAN+rVV10 relaxation of a molecule in the DFT code, with the learned potential PET-MAD choosing the steps, 2 runs (2 to 17 atoms): 14 to 42 s each on 8 vCPUs (AMD EPYC).", "r²SCAN+rVV10 single point of a molecule in the DFT code, with a search for lower electronic states, 2 runs (2 to 17 atoms): 18 to 45 s each on 8 vCPUs (AMD EPYC).", "r²SCAN+rVV10 relaxation, with the learned potential PET-MAD choosing the steps, 20 runs (251 to 273 atoms): 150 to 1,856 s each on 32 vCPUs (AMD EPYC, Intel Xeon).", "anneals by molecular dynamics, and relaxations with a learned potential, and not DFT, 10 runs (253 to 273 atoms): 125 to 239 s each on one shared H100.", "r²SCAN+rVV10 single point, with a search for lower electronic states, 20 runs (251 to 273 atoms): 1,040 to 3,586 s each on 32 vCPUs (AMD EPYC, Intel Xeon).", "r²SCAN+rVV10 search for a saddle in the DFT code, with the learned potential PET-MAD choosing the steps, 12 runs (253 to 273 atoms): 535 to 6,253 s each on 32 vCPUs (AMD EPYC, Intel Xeon).", "rev-vdW-DF2 single point, with a search for lower electronic states, 20 runs (251 to 273 atoms): 639 to 2,565 s each on 32 vCPUs (AMD EPYC, Intel Xeon).", "optB88-vdW single point, with a search for lower electronic states, 20 runs (251 to 273 atoms): 471 to 2,417 s each on 32 vCPUs (AMD EPYC, Intel Xeon).", "rev-vdW-DF2 single point of a molecule in the DFT code, with a search for lower electronic states, 2 runs (2 to 17 atoms): 12 to 36 s each on 8 vCPUs (AMD EPYC).", "optB88-vdW single point of a molecule in the DFT code, with a search for lower electronic states, 2 runs (2 to 17 atoms): 10 to 38 s each on 8 vCPUs (AMD EPYC).", "r²SCAN+rVV10 relaxation, with the learned potential PET-MAD choosing the steps (236 atoms): 346 s on 16 vCPUs (Intel Xeon).", "r²SCAN+rVV10 single point, with a search for lower electronic states (236 atoms): 6,362 s on 16 vCPUs (Intel Xeon).", "r²SCAN+rVV10 held relaxation, with the learned potential PET-MAD choosing the steps (253 atoms): 637 s on 32 vCPUs (AMD EPYC).", "rev-vdW-DF2 single point, with a search for lower electronic states (236 atoms): 1,096 s on 16 vCPUs (AMD EPYC).", "optB88-vdW single point, with a search for lower electronic states (236 atoms): 1,005 s on 16 vCPUs (AMD EPYC)."]}